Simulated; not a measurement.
{"material": "amorphous Sb₃₁As₁₉Se₅₀", "family": "infrared chalcogenide glasses", "design": {"base": "Se", "second": "As", "second_percent": 19, "third": "Sb", "third_percent": 31, "fourth": null, "fourth_percent": 0}, "nominal_atomic_percent": {"As": 19.0, "Sb": 31.0, "Se": 50.0}, "method": "One cell of this glass, which learned potentials quenched from the melt and DFT then relaxed. One cell's values scatter about the glass's. The melts were cooled under a load, which was chosen to bring six trial glasses near their measured densities. So fast a quench leaves more disorder than a real glass has, and the composition may really crystallise or unmix. VASP then calculated the cells in r²SCAN+rVV10 at one k-point, without spin. A cell counts as relaxed if no force is over 0.15 eV/Å. A learned potential proposes how the ions follow a strain or a field, and directions in which it slides are pinned. That can leave one cell's modulus a fifth too high. The moduli are Voigt's averages, an upper bound. Neighbours are counted within 0.4 Å of the sum of their covalent radii but not across four-membered rings, and their means are over the atoms. The mean bond length averages each kind of bond's median. The formation energy is from the elements' crystals and molecules, whose runs had their own cutoff and k-meshes, with no correction. The electrons' responses are plain r²SCAN's. The spectrum is of independent electrons on a finer mesh, with the empty bands raised by HSE06's shift. Tauc's line is fitted where α is 100,000 to 400,000 per cm. The index is at 1550 nm, from that spectrum alone. The index leaves out the defects' absorption, below the Tauc gap or under 0.25 eV in r²SCAN. A nearly gapless cell's index can be a fifth from the others'.", "check_against_measurements": {"summary": "Against measurements on chalcogenide films and glasses, this method's mean error, and its root-mean-square error in a change, were: density 3% low and 4% (32 cases, and 1 with no value); Young's modulus 14% low and 20% (32 cases); index 7% high and 11% (18 cases); dielectric constant κ 4% high and 24% (8 cases, and 2 with no value); Tauc gap 22% low and 29% (27 cases). Over amorphous materials of all sorts, they were 1% high and 2% for 50 bond lengths, and 1% high and 13% for 53 coordination numbers. Between like materials the Tauc gap did no better than predicting no change. There were too few cases to judge dielectric constant κ. No formation energy or thermal conductivity was compared.", "properties": {"density": {"bar": "met", "least_change_taken_as_resolved": "10%"}, "Young's modulus": {"bar": "missed, with an error in a change of 20%, against a bar of 13% and 44% for predicting no change", "least_change_taken_as_resolved": "22%"}, "refractive index": {"bar": "missed, with an error in a change of 11%, against a bar of 3.5% and 22% for predicting no change", "least_change_taken_as_resolved": "13%"}, "mean bond length": {"bar": "missed, with an error in a change of 2.7% among films, against a bar of 2% and 22% for predicting no change", "least_change_taken_as_resolved": "4%"}, "mean coordination number": {"bar": "missed, with an error in a change of 13% (15% among films), against a bar of 10% and 69% for predicting no change", "least_change_taken_as_resolved": "17%"}}, "failed": {"Tauc gap, between like materials": "an error in a change of 29%, against a bar of 9% and 24% for predicting no change"}}, "atoms_in_the_cell": {"As": 19, "Sb": 31, "Se": 50}, "density_g_per_cm3": 5.042, "youngs_modulus_gpa": 17.943, "mean_coordination": 2.56, "mean_bond_length_angstrom": 2.595, "formation_energy_ev_per_atom": -0.11, "bulk_modulus_gpa": 14.722, "shear_modulus_gpa": 6.918, "failures": [], "structure_from_the_learned_potential": {"cubic_cell_side_angstrom": 14.416, "positions_angstrom": {"As": [[12.494, 3.805, 1.119], [3.215, 14.031, 6.49], [11.261, 10.646, 3.279], [1.513, 3.383, 8.608], [14.293, 4.324, 12.578], [9.348, 10.43, 4.89], [8.058, 13.472, 8.307], [11.155, 8.821, 7.653], [9.071, 9.43, 13.997], [10.255, 11.037, 7.077], [9.564, 7.948, 1.54], [8.197, 10.956, 8.389], [11.53, 5.32, 6.22], [10.848, 3.327, 2.887], [14.355, 3.865, 2.709], [10.07, 8.111, 5.524], [11.095, 5.6, 3.785], [13.166, 2.084, 12.331], [6.991, 10.719, 2.355]], "Sb": [[7.783, 2.061, 4.588], [12.361, 2.828, 6.686], [4.324, 6.312, 10.761], [12.845, 7.703, 11.558], [2.354, 10.284, 13.101], [3.289, 13.368, 3.808], [7.517, 4.115, 9.976], [13.671, 9.309, 6.834], [1.303, 1.131, 11.68], [7.497, 5.265, 6.656], [13.387, 9.126, 0.674], [10.417, 13.946, 7.1], [3.001, 11.172, 6.655], [13.564, 12.686, 13.631], [12.982, 11.364, 9.997], [3.343, 14.291, 9.517], [10.242, 14.262, 2.783], [4.585, 9.926, 3.357], [5.584, 11.976, 11.353], [7.49, 13.481, 14.25], [4.28, 7.839, 7.379], [5.257, 2.366, 13.599], [3.284, 3.044, 2.161], [5.193, 7.644, 14.305], [13.668, 6.343, 3.422], [3.874, 6.101, 3.99], [9.27, 5.531, 13.071], [9.189, 13.445, 10.744], [0.681, 0.419, 5.819], [4.313, 2.128, 5.991], [10.938, 2.696, 9.95]], "Se": [[8.842, 2.05, 11.227], [0.507, 12.552, 11.392], [12.155, 10.506, 13.222], [0.286, 7.603, 13.412], [9.477, 10.79, 10.431], [12.191, 1.847, 4.317], [2.066, 3.683, 11.775], [4.675, 8.654, 11.9], [4.007, 12.278, 13.392], [3.757, 11.501, 9.599], [11.588, 7.152, 0.533], [3.075, 8.817, 0.809], [5.831, 7.614, 3.24], [8.278, 6.017, 1.03], [12.914, 1.591, 0.252], [0.21, 1.449, 9.282], [8.931, 7.951, 12.161], [9.808, 12.732, 0.681], [14.34, 9.068, 9.933], [1.347, 0.624, 3.292], [5.457, 1.421, 3.621], [1.122, 3.01, 6.169], [5.403, 10.984, 5.665], [2.478, 7.878, 5.237], [6.328, 6.864, 9.269], [6.685, 1.982, 6.969], [12.273, 12.817, 3.444], [2.497, 6.96, 9.005], [0.977, 11.562, 0.647], [9.803, 5.26, 9.785], [7.922, 7.85, 6.593], [3.792, 2.591, 8.864], [7.743, 4.74, 4.185], [5.149, 4.338, 0.877], [5.567, 0.144, 10.811], [13.12, 9.527, 4.232], [7.513, 1.591, 0.339], [13.884, 11.899, 7.632], [6.281, 12.955, 2.072], [3.365, 1.046, 0.471], [13.769, 6.215, 6.076], [13.462, 5.34, 10.534], [1.565, 11.534, 4.484], [4.786, 5.375, 6.391], [6.83, 4.879, 12.39], [9.843, 2.282, 7.398], [8.781, 13.537, 4.86], [11.534, 14.192, 9.92], [1.514, 4.656, 1.086], [6.677, 9.919, 0.033]]}}, "structure_relaxed_by_dft": {"cubic_cell_side_angstrom": 14.443, "positions_angstrom": {"As": [[12.297, 3.896, 1.084], [3.201, 14.168, 6.258], [11.326, 10.72, 3.221], [1.467, 3.277, 8.649], [14.356, 4.239, 12.605], [9.387, 10.496, 4.804], [8.137, 13.576, 8.43], [11.138, 8.848, 7.61], [8.996, 9.53, 13.961], [10.316, 11.098, 6.992], [9.501, 8.097, 1.532], [8.249, 11.045, 8.339], [11.322, 5.388, 6.215], [10.743, 3.31, 2.921], [14.231, 3.9, 2.642], [10.166, 8.16, 5.427], [10.91, 5.625, 3.771], [13.193, 2.04, 12.33], [6.966, 10.653, 2.373]], "Sb": [[7.869, 2.014, 4.791], [12.106, 2.9, 6.779], [4.394, 6.226, 10.759], [12.893, 7.63, 11.536], [2.391, 10.233, 13.1], [3.173, 13.482, 3.621], [7.895, 3.796, 10.182], [13.675, 9.295, 6.792], [1.606, 0.88, 11.641], [7.556, 5.343, 6.73], [13.387, 9.266, 0.606], [10.415, 14.07, 7.054], [3.066, 11.36, 6.684], [13.699, 12.767, 13.479], [13.069, 11.307, 9.954], [3.593, 0.109, 9.565], [10.226, 14.302, 2.866], [4.52, 9.935, 3.419], [5.617, 11.953, 11.331], [7.475, 13.529, 14.419], [4.289, 7.887, 7.484], [5.339, 2.368, 13.682], [3.216, 2.987, 2.17], [5.144, 7.603, 0.052], [13.491, 6.382, 3.405], [3.816, 6.061, 4.007], [9.357, 5.614, 13.142], [9.361, 13.404, 10.837], [0.636, 0.463, 5.783], [4.323, 2.2, 5.841], [11.392, 2.596, 10.32]], "Se": [[9.217, 2.004, 11.588], [0.654, 12.393, 11.29], [12.136, 10.649, 13.191], [0.249, 7.633, 13.456], [9.635, 10.795, 10.297], [12.16, 1.916, 4.369], [2.089, 3.493, 11.8], [4.653, 8.532, 12.02], [3.986, 12.295, 13.338], [3.82, 11.507, 9.563], [11.569, 7.268, 0.615], [3.022, 8.861, 0.88], [5.747, 7.616, 3.197], [8.182, 6.187, 1.016], [12.398, 1.692, 0.128], [0.337, 1.234, 9.287], [8.984, 8.014, 12.168], [9.796, 12.729, 0.809], [14.358, 8.982, 9.849], [1.142, 0.641, 3.21], [5.538, 1.463, 3.599], [1.026, 3.033, 6.238], [5.449, 11.099, 5.639], [2.371, 7.794, 5.134], [6.287, 7.06, 9.211], [6.538, 1.947, 7.051], [12.299, 12.9, 3.498], [2.517, 6.842, 9.03], [0.978, 11.607, 0.578], [10.003, 5.229, 10.09], [7.928, 7.901, 6.275], [3.861, 2.729, 8.845], [7.741, 4.631, 4.274], [5.073, 4.358, 0.898], [5.777, 0.144, 11.0], [13.175, 9.574, 4.181], [7.556, 1.597, 0.508], [13.916, 11.888, 7.587], [6.291, 12.934, 2.22], [3.417, 1.001, 0.47], [13.606, 6.203, 6.076], [13.794, 5.386, 10.522], [1.601, 11.555, 4.494], [4.86, 5.518, 6.415], [6.945, 4.849, 12.411], [9.665, 2.281, 7.333], [8.792, 13.447, 4.958], [11.69, 14.204, 9.988], [1.461, 4.619, 1.078], [6.576, 9.922, 0.037]]}}, "run_times": ["melt and quench on a learned NEP in LAMMPS, and an anneal on PET-MAD-S 1.6, 6 runs (100 atoms): 1,174 to 1,238 s each on 4 vCPUs (AMD EPYC).", "r²SCAN+rVV10 relaxation in VASP, 6 runs (100 atoms): 496 to 971 s each on 16 vCPUs (AMD EPYC, Intel Xeon).", "r²SCAN response to a field in VASP, with no result: 7,805 s on 16 vCPUs (AMD EPYC).", "r²SCAN+rVV10 elastic constants in VASP, 6 runs (100 atoms): 803 to 1,660 s each on 16 vCPUs (AMD EPYC, Intel Xeon).", "HSE06 levels in VASP, 4 runs (100 atoms): 184 to 259 s each on 16 vCPUs (AMD EPYC, Intel Xeon).", "r²SCAN optical spectrum in VASP, 4 runs (100 atoms): 326 to 709 s each on 16 vCPUs (AMD EPYC, Intel Xeon).", "r²SCAN response to a field in VASP, 3 runs (100 atoms): 2,369 to 5,423 s each on 16 vCPUs (AMD EPYC).", "r²SCAN+rVV10 force constants in VASP, 2 runs (100 atoms): 529 to 583 s each on 16 vCPUs (AMD EPYC)."]}